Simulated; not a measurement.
{"formula": "C13H13F2IN2", "space_group": "P-1", "property": "orbital make-up of the electronic states", "method": {"name": "r²SCAN+rVV10, with Löwdin's projections of the states", "program": "our DFT code", "known_error": "In our tests on 61 crystals, our DFT code and VASP agreed within 0.05 eV on a centre and 1 point on a share nine times in ten, but another choice of orbitals often changes a share by 10 to 60% of itself, and typically moves a centre by 0.1 eV, or by 0.3 for an early metal's d and 0.7 for a metal's p."}, "notes": ["Our DFT code projects the states on free atoms' orbitals, made orthogonal by Löwdin's method, and our own script averages over energy, so counts and shares are approximate.", "A shell's centre is the mean energy of the middle 80% of its filled states, over all its element's atoms, and its marks are the means around their 10% and 90% points. Its count includes its share of the bonds, so a formally empty shell has one too.", "What a shell has below the lowest energy that is counted, as in the 2s bands of N, O and F, is left out, so its count can be short.", "Energies are from the valence-band top, and states are counted down to −12 eV. A shell may have gaps between its marks, so its centre is a mean and needn't be a level. Weight in a distant band can pull a mark far out, and the centre too.", "The shares of the highest filled and the lowest empty state are means over any states that are degenerate with them. Those within 0.3 eV can differ, since a flatter band nearby can outweigh that state.", "The rest of the states lies in shells that aren't named, such as most elements' outer s, or in no orbital, as between the atoms.", "These states are calculated without spin–orbit coupling, which would split I 5p.", "The remaining notes are on the crystal's structure and ground state.", "In a crystal of molecules, the gap in r²SCAN+rVV10 was typically 35 to 45% narrower than by G₀W₀ in our tests."], "structure": {"cell": {"a": 7.312, "b": 9.146, "c": 9.838, "alpha": 75.06, "beta": 84.65, "gamma": 80.3}, "sites": [["C", "2i", 0.0041, 0.3747, 0.1948], ["C", "2i", 0.0384, 0.6834, 0.4083], ["C", "2i", 0.032, 0.201, 0.8768], ["C", "2i", 0.0456, 0.1025, 0.2878], ["C", "2i", 0.0743, 0.7562, 0.7306], ["C", "2i", 0.1406, 0.278, 0.6372], ["C", "2i", 0.151, 0.7612, 0.1636], ["C", "2i", 0.1815, 0.7054, 0.3062], ["C", "2i", 0.18, 0.2197, 0.7774], ["C", "2i", 0.188, 0.3581, 0.1466], ["C", "2i", 0.2279, 0.1001, 0.2362], ["C", "2i", 0.3304, 0.8843, 0.6085], ["C", "2i", 0.3729, 0.5999, 0.7054], ["H", "2i", -0.0029, -0.0041, 0.3409], ["H", "2i", 0.0651, 0.6391, 0.5187], ["H", "2i", 0.0599, 0.156, 0.9874], ["H", "2i", 0.0768, 0.5121, 0.826], ["H", "2i", 0.2482, 0.4584, 0.0881], ["H", "2i", 0.2449, 0.9546, 0.5231], ["H", "2i", 0.3207, -0.0083, 0.2508], ["H", "2i", 0.3225, 0.1911, 0.8085], ["H", "2i", 0.3243, 0.5195, 0.6568], ["H", "2i", 0.3416, 0.9533, 0.6826], ["H", "2i", 0.3818, 0.548, 0.8185], ["H", "2i", 0.4683, 0.8517, 0.5642], ["H", "2i", 0.5114, 0.617, 0.661], ["N", "2i", 0.2525, 0.7465, 0.678], ["N", "2i", 0.3022, 0.2242, 0.1662], ["I", "2i", 0.3788, 0.7814, 0.0148], ["F", "2i", 0.2822, 0.2982, 0.5392], ["F", "2i", 0.3562, 0.6724, 0.3498]], "relaxed_in": "r²SCAN+rVV10", "starting_structure": "a measured one from the Crystallography Open Database"}, "values": {"filled_shells": {"C 2p": {"electrons_per_atom": 2.8, "centre_eV": -5.39, "lower_mark_eV": -9.6, "upper_mark_eV": -1.6}, "H 1s": {"electrons_per_atom": 0.7, "centre_eV": -5.92, "lower_mark_eV": -9.7, "upper_mark_eV": -3.3}, "N 2p": {"electrons_per_atom": 3.3, "centre_eV": -4.18, "lower_mark_eV": -8.8, "upper_mark_eV": -0.2}, "I 5p": {"electrons_per_atom": 4.8, "centre_eV": -1.91, "lower_mark_eV": -4.7, "upper_mark_eV": -0.8}, "F 2p": {"electrons_per_atom": 5.2, "centre_eV": -6.59, "lower_mark_eV": -9.8, "upper_mark_eV": -3.9}}, "shares_within_0.3_eV_of_the_valence_band_top_percent": {"N 2p": 55, "C 2p": 31, "H 1s": 11, "I 5p": 2, "the rest": 1}, "shares_within_0.3_eV_of_the_conduction_band_bottom_percent": {"C 2p": 87, "F 2p": 1, "N 2p": 1, "I 5p": 1, "H 1s": 1, "the rest": 8}, "shares_of_the_highest_filled_state_percent": {"N 2p": 55, "C 2p": 30, "H 1s": 12, "I 5p": 2, "the rest": 2}, "shares_of_the_lowest_empty_state_percent": {"C 2p": 90, "F 2p": 2, "H 1s": 1, "the rest": 8}}, "ground_state": {"method": "r²SCAN+rVV10", "program": "our DFT code", "energy_above_hull_meV_per_atom": 290, "magnetic_order": "none"}, "notes_on_the_results": {"notes": ["The remaining notes are on the crystal's structure and ground state.", "Its volume ends 6% smaller than in the measured structure from which it began. The calculation leaves out thermal and zero-point expansion."]}, "run_times": {"this_property": ["Our DFT code, r²SCAN+rVV10 single point with density of states (62 atoms, 36 k-points, 336-point k-mesh for the density of states): 1.7 min on 16 vCPUs (AMD EPYC)."]}}